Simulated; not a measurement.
{"formula": "BaPdAg2In4", "space_group": "R-3m", "property": "plasma frequency and Fermi velocity", "method": {"name": "r²SCAN", "program": "The DFT code and BoltzTraP2 26.3.1", "known_error": "In our tests on 28 metals, its plasma frequencies missed the measured ones by 13% in the median and were mostly too high, most of all in the magnets Fe and FeSn, at 1.7 and 2.6 times the measured."}, "notes": ["BoltzTraP2 interpolated the bands from 306 irreducible k-points. The sums over the Fermi surface are at 300 K, without spin–orbit coupling. The plasma frequency is Drude's, unscreened. All electrons are taken to have one mean free path λ, which isn't calculated. Correlations that make electrons heavier are left out."], "values": {"plasma_frequency_eV": 4.98, "rms_fermi_velocity_1e5_m_per_s": 7.64, "resistivity_times_mean_free_path_1e-16_ohm_m2": 16.1, "lowest_plasma_frequency_eV": 1.99, "highest_plasma_frequency_eV": 5.93, "resistivity_times_mean_free_path_along_best_axis_1e-16_ohm_m2": 11.7, "resistivity_times_mean_free_path_along_worst_axis_1e-16_ohm_m2": 65.4}, "structure": {"cell": {"a": 4.68, "c": 31.211}, "sites": [["Ba", "3a", 0, 0, 0], ["Pd", "3b", 0, 0, 0.5], ["Ag", "6c", 0, 0, 0.2326], ["In", "6c", 0, 0, 0.1348], ["In", "6c", 0, 0, 0.4078]], "relaxed_in": "r²SCAN", "starting_structure": "a calculated one from the Alexandria database"}, "ground_state": {"method": "r²SCAN", "program": "dft", "energy_above_hull_meV_per_atom": 86, "magnetic_order": "none"}, "notes_on_the_results": {"notes": ["The plasma frequency is 5.93 eV in the ab plane and 1.99 along c, with a root mean square of 4.98. On their own k-mesh, these sums have 0.40 states per eV and atom at the Fermi level.", "The resistivity times λ is 11.7 × 10⁻¹⁶ Ω m² in the ab plane and 65.4 along c, with a harmonic mean of 16.1."]}, "run_times": {"this_property": ["r²SCAN single point with band energies (8 atoms, 338 k-points, bands at 49 k-points): 18 s on 4 vCPUs (AMD EPYC).", "r²SCAN single point with band energies, 4 runs (8 atoms, 338 k-points): from 11 s (bands at 132 k-points) to 21 s (bands at 306 k-points) on 16 vCPUs (AMD EPYC), summing to 72 s.", "BoltzTraP2, band interpolation and Boltzmann transport, 3 runs (8 atoms, 6 bands): from 6 s (49 irreducible k-points) to 6 s (306 irreducible k-points) on 4 vCPUs (AMD EPYC), summing to 18 s.", "Together these used 22 vCPU-minutes."]}}